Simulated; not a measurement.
{"formula": "InP", "space_group": "F-43m", "property": "point defect", "of": {"defect": "interstitial Zn"}, "method": {"name": "r²SCAN+rVV10 supercell at one k-point, searched from several starting structures in PBEsol, corrected for its size, and set against HSE06's band edges, with the energies of the states that are stable or nearly so from a larger supercell of 128 atoms", "program": "VASP 6.6.1, with our DFT code for the band edges and the permittivity, and pydefect 0.10.1 for the correction", "known_error": "This sort of defect wasn't checked systematically, but donors' levels deeper than 0.1 eV were 0.4 eV from measured ones on average, and anion vacancies' 0.6 eV; formation energies were 0.5 eV off for Schottky and Frenkel pairs, nearly all in halides, and a like calculation of neutral oxygen vacancies was 0.8 eV off; those tests had no larger supercell."}, "notes": ["Charges from +2 to 0 were calculated, in a supercell of 54 atoms whose images lie 12.5 Å apart. There, at one mean-value k-point, away from Γ, VASP relaxed eight defect structures with PBEsol, and then, with r²SCAN+rVV10, the best at each charge that the defect held. A relaxation stops, often at its first step in the second functional, once it is predicted to gain under 4 meV more in the first or 8 meV in the second, and that gain is counted. One that runs out of steps may have up to 50 meV left. The size correction (after Kumagai and Oba) uses a static permittivity of 12.5.", "Only its likeliest places were calculated, so a lower one may have been missed. Only the nearest neighbours are listed, so longer bonds may be left out."], "caution": "Some of these results are doubtful; see the notes after them.", "values": {"host_band_gap_eV": 1.42, "stable_charges": [2, 1], "further_charges_may_be_stable": true, "transition_levels": [{"charges": "+2/+1", "above_valence_band_eV": null, "below_conduction_band_eV": null}], "formation_energy_with_fermi_level_at_valence_band_top_eV": {"+2": -0.05, "+1": null}, "formation_energy_with_fermi_level_in_mid_gap_eV": 1.36, "growth_for_these_energies": {"favours_the_defect": "most", "chemical_potentials_from_elements_at_0_K_eV": {"Zn": 0.0}, "in_equilibrium_with": ["elemental Zn"]}, "unpaired_electrons": {"+2": 0, "+1": 1}}, "structure": {"cell": {"a": 5.886}, "sites": [["In", "4a", 0, 0, 0], ["P", "4c", 0.25, 0.25, 0.25]], "relaxed_in": "r²SCAN+rVV10", "starting_structure": "a measured one from the Crystallography Open Database"}, "ground_state": {"method": "r²SCAN+rVV10", "program": "our DFT code", "energy_above_hull_meV_per_atom": 0, "magnetic_order": "none"}, "notes_on_the_results": {"notes": ["Aligned by the mean electrostatic potential, HSE06's valence-band top lies 0.23 eV below r²SCAN+rVV10's, and its conduction-band bottom 0.12 eV above r²SCAN+rVV10's, whose gap is 1.06 eV with the supercell's settings. Unless it is said below, a deep level stays put while those edges move, so its depth changes by that edge's shift.", "With r²SCAN+rVV10, VASP also relaxed the states that are stable or nearly so in a larger supercell, of 128 atoms whose images lie 16.6 Å apart, and corrected them likewise. That changed their energies by −0.06 eV at +2, +0.02 eV at +1, +0.06 eV at +1 with the electron trapped and +0.04 eV at 0. The results include those changes, while the structures, the relaxation that follows a capture and any other state's energy are the first cell's. Counting from the valence-band top, the first cell alone gave (+2/+1) at 0.93 eV; (+1/0) not settled. Not all of that is settled. A still larger cell might move (+2/+1) by up to as much again, either way.", "It isn't known whether the defect can turn negative.", "At a charge of +2, it has 4 P at 2.48 to 2.51 Å. At a charge of +1 the defect has the localised electron. 29% of its orbital is on one Zn, with 29% in all on three In, up to 5.1 Å away. The Zn's 4 bonds to P, of 2.48 to 2.51 Å, lengthen by between 0.02 and 0.05 Å.", "The following capture's numbers are only for information, and aren't settled, since the energy of one of its two charges isn't. At a charge of +1 the defect can capture a hole from the valence-band top, which frees 1.05 eV. The atoms then move, by 1.2 amu^½ Å in mass-weighted distance, and give 0.14 eV to phonons, so the emission peaks at 0.91 eV. Of that relaxation, 0.06 eV is the correction for the cell's size, mostly for the ions' polarisation beyond it. The motion and its forces are only those within the cell. They relax too little within the cell for the phonons' energy to be told from noise, but by a classical estimate the band is 0.20 eV wide at half its height at 300 K. As it came, that energy is 28 meV, for a Huang–Rhys factor of 5.1, which is only for information. The two states' parabolas cross 1.5 eV up, which is the classical barrier to capture without light. Any error in HSE06's gap passes into these energies.", "These further numbers aren't settled. By r²SCAN+rVV10's own states, at +2, +1 and 0, without the trapped one, (+1/0) lies 0.12 eV inside the conduction band.", "At a charge of +1 the electron is loosely trapped. In our tests such ones came out up to 1.1 eV deeper than in HSE06, so that charge's energy and levels aren't settled. Whether a charge more negative than +1 is stable isn't known, since that turns on an energy that this method can't give.", "These numbers aren't settled, and are only for information. With the Fermi level at the valence-band top, the formation energy came out at 1.00 eV at a charge of +1 and 2.41 eV or less at 0. A bound isn't a run's energy, but that of the next charge with a weakly bound carrier added. A localised carrier's energy is from an orbital of the distorted cell without it, and moves with its band edge from r²SCAN to HSE06. Counted from the valence-band top, the runs put the level (+2/+1) at 1.05 eV.", "With the Fermi level less than 0.03 eV above the valence-band top its energy is below zero, so it would form until it had pushed the Fermi level back.", "This defect has settled charges or levels only in r²SCAN+rVV10, so no other functional confirms them.", "Across a series of dopants between the atoms in this crystal, r²SCAN+rVV10, HSE06 and DD-RSH-CAM agree on the trend of the levels that all three give as values. Among 13 dopants, 31 pairs of those levels have the same charges and lie at least 5% of the gap apart in some functional, and all three put 31 of these pairs in the same order. That leaves out any level that one of them doesn't settle, on which they may agree less. On whether a dopant can turn positive, negative, both or neither anywhere in the gap, they agree for 12 of the 13 whose stable charges all three give.", "The remaining notes are on the crystal's structure and ground state.", "At its size, the gap in r²SCAN+rVV10 is typically 20 to 40% too narrow, by our tests, and can be under half the real one."]}, "run_times": {"this_property": ["Our DFT code, r²SCAN single point, 2 runs (2 atoms): 2 s (6×6×6 k-mesh) and 3 s (9×9×9 k-mesh) on 4 vCPUs (Intel Xeon).", "Our DFT code, r²SCAN single point with band energies, 3 runs (2 atoms): from 4 s (7×7×7 k-mesh, bands at 4 k-points) to 7 s (6×6×6 k-mesh, bands at 45 k-points) on 4 vCPUs, summing to 17 s.", "Our DFT code, HSE06 single point with band energies (2 atoms, 7×7×7 k-mesh, bands at 2 k-points): 11 s on 16 vCPUs (AMD EPYC).", "Our DFT code, r²SCAN DFPT Γ-point phonons, permittivity and Born charges with their ground state (2 atoms, 432 k-points, 2,000-point k-mesh for the density and further k-points of its own for the field's response): 14 s on 4 vCPUs (AMD EPYC).", "pydefect, finite-size charge corrections, 16 runs: 2 to 4 s each on 4 vCPUs (Intel Xeon), summing to 39 s.", "Its runs, timed or not, include those on the perfect crystal, and any on an element, but not those behind its hull of competing phases."]}}